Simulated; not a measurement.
{"formula": "YbTe", "space_group": "Fm-3m", "property": "the optical frequencies, with the atoms that move in each", "method": {"name": "lattice dynamics at Γ, starting from the crystal as relaxed in PBE+D3", "program": "our DFT code", "run_in": "PBE+D3", "as_run": ["Our DFT code calculated the vibrations at Γ by perturbation theory in PBE+D3, for the relaxed crystal."], "in_general": "The harmonic frequencies at the zone centre of the primitive cell are calculated in the ground state's own method and magnetic order, for a metal or an insulator. They leave out the longitudinal shift, anharmonicity and the rest of the zone, so they can't show that a crystal is stable. Against 15 or more crystals' measurements, r²SCAN's and HSE06's highest frequency was typically 2 or 3% off, more if soft. Our DFT code gives the force constants, or VASP the forces on displaced atoms, from which our own scripts take them. The scripts impose the crystal's symmetry and the acoustic sum rule, and find the modes."}, "notes": ["Our DFT code calculated the vibrations at Γ by perturbation theory in PBE+D3, for the relaxed crystal."], "values": {"lowest_optical_vibration_at_Γ_in_cm⁻¹": 126, "highest_vibration_at_Γ_without_the_longitudinal_shift_in_cm⁻¹": 126}, "structure": {"cell": {"a": 6.181}, "sites": [["Yb", "4a", 0, 0, 0], ["Te", "4b", 0.5, 0.5, 0.5]], "relaxed_in": "PBE+D3", "starting_structure": "a measured one from the Crystallography Open Database"}, "notes_on_the_results": {"notes": ["Optical vibrations at Γ in cm⁻¹: 126 (×3). Its kinetic energy is 58% Te and 42% Yb.", "Each element's frequency in cm⁻¹, if one of its atoms moved in every primitive cell, all in step, with the other atoms held, as a root mean square over sites and directions: Yb 82 and Te 96. The root mean square of all the frequencies at Γ, with the three acoustic ones as zero, is 89 cm⁻¹."]}, "run_times": {"this_calculation": ["Our DFT code, PBE+D3 DFPT Γ-point phonons with their ground state (2 atoms, 15×15×15 k-mesh): 32 s on 4 vCPUs (Intel Xeon)."]}}